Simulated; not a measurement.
{"material": "amorphous Ti₃₃Bi₃₁Ta₂₄La₁₂ oxide", "family": "optical oxide films and glasses", "design": {"base": "Ti", "second": "Ta", "second_percent": 24, "third": "Bi", "third_percent": 31, "fourth": "La", "fourth_percent": 12}, "nominal_atomic_percent": {"Bi": 10.67, "La": 4.13, "O": 65.58, "Ta": 8.26, "Ti": 11.36}, "method": "One cell of this glass, which learned potentials quenched from the melt and DFT then relaxed. One cell's values scatter about the glass's. Springs kept the hot anions from pairing. So fast a quench leaves more disorder than a real glass has, and the composition may really crystallise or unmix. VASP then calculated the cells in r²SCAN+rVV10 at one k-point, without spin. A learned potential proposes how the ions follow a strain or a field, and directions in which it slides are pinned. That can leave one cell's modulus a fifth too high. The moduli are Voigt's averages, an upper bound. Neighbours are counted within 1.32 times the cation's usual distance to its three nearest anions, and their means are over the cations. The mean bond length averages each kind of bond's median. The formation energy is from the elements' crystals and molecules, with no correction. The electrons' responses are plain r²SCAN's. The spectrum is of independent electrons on a finer mesh, with the empty bands raised by HSE06's shift. Tauc's line is fitted where α is 30,000 to 200,000 per cm, and no gap is given where it ends well below the cells' lowest transitions. The index is at 633 nm, from ε∞ in a finite field, with that spectrum's dispersion.", "check_against_measurements": {"summary": "Against measurements on dense films and bulk glasses of oxides and oxynitrides, this method's mean error, and its root-mean-square error in a change, were: density 1% low and 5% (45 cases); Young's modulus 18% low and 21% (29 cases); index 1% high and 3% (34 cases); dielectric constant κ 3% low and 37% (76 cases); Tauc gap 13% low and 23% (31 cases, and 1 with no value). Over amorphous materials of all sorts, they were 1% high and 2% for 50 bond lengths, and 1% high and 13% for 53 coordination numbers. No formation energy or thermal conductivity was compared.", "properties": {"density": {"bar": "met", "least_change_taken_as_resolved": "12%"}, "Young's modulus": {"bar": "missed, with an error in a change of 21% (23% among films), against a bar of 11% and 64% for predicting no change", "least_change_taken_as_resolved": "26%"}, "refractive index": {"bar": "missed, with an error in a change of 4.1% among films, against a bar of 3.5% and 19% for predicting no change", "least_change_taken_as_resolved": "7%"}, "dielectric constant κ": {"bar": "missed, with an error in a change of 37% (45% among films), against a bar of 15% and 90% for predicting no change", "least_change_taken_as_resolved": "57%"}, "Tauc gap": {"bar": "missed, with an error in a change of 23%, against a bar of 9% and 39% for predicting no change", "least_change_taken_as_resolved": "26%"}, "mean bond length": {"bar": "missed, with an error in a change of 2.7% among films, against a bar of 2% and 22% for predicting no change", "least_change_taken_as_resolved": "4%"}, "mean coordination number": {"bar": "missed, with an error in a change of 13% (15% among films), against a bar of 10% and 69% for predicting no change", "least_change_taken_as_resolved": "17%"}}}, "atoms_in_the_cell": {"Bi": 11, "La": 4, "O": 67, "Ta": 9, "Ti": 11}, "density_g_per_cm3": 6.851, "youngs_modulus_gpa": 77.986, "mean_coordination": 5.8, "mean_bond_length_angstrom": 2.137, "formation_energy_ev_per_atom": -2.768, "bulk_modulus_gpa": 67.41, "shear_modulus_gpa": 29.83, "failures": [], "structure_from_the_learned_potential": {"cubic_cell_side_angstrom": 11.365, "positions_angstrom": {"Bi": [[10.607, 9.956, 4.517], [9.455, 8.387, 1.715], [10.158, 3.381, 0.48], [3.953, 10.356, 8.174], [8.644, 3.645, 8.452], [10.284, 0.856, 7.206], [7.039, 2.271, 0.601], [8.826, 6.386, 10.572], [3.9, 4.287, 0.626], [2.448, 0.503, 11.193], [9.557, 7.424, 6.974]], "La": [[4.003, 6.531, 3.659], [3.987, 8.06, 0.068], [1.378, 3.374, 4.05], [4.786, 2.423, 3.715]], "O": [[3.702, 2.197, 11.093], [1.305, 4.509, 0.288], [11.122, 1.083, 0.523], [6.533, 10.691, 6.349], [8.58, 1.882, 2.481], [0.634, 5.641, 2.853], [9.923, 6.227, 4.858], [1.113, 8.936, 8.295], [9.954, 5.078, 7.39], [1.119, 10.557, 3.95], [10.825, 9.699, 11.1], [8.187, 6.678, 2.433], [5.971, 10.013, 9.069], [8.352, 10.067, 9.782], [9.532, 10.419, 2.702], [10.627, 2.356, 4.443], [5.299, 7.943, 5.155], [6.234, 5.613, 3.623], [5.884, 9.627, 0.563], [7.001, 8.314, 7.244], [8.665, 2.471, 6.363], [8.176, 0.543, 7.769], [4.405, 8.53, 2.401], [3.52, 3.551, 5.533], [2.373, 0.489, 6.488], [2.921, 7.067, 7.526], [3.809, 6.041, 10.08], [2.81, 6.62, 1.528], [5.041, 5.622, 7.484], [8.117, 4.469, 0.717], [9.038, 2.079, 10.588], [6.165, 0.648, 2.257], [3.293, 4.124, 2.783], [2.624, 1.447, 3.97], [4.848, 1.354, 6.054], [10.566, 6.692, 0.751], [0.005, 8.039, 5.957], [8.598, 4.244, 3.744], [3.761, 1.05, 8.581], [8.305, 0.506, 4.63], [10.93, 8.181, 3.246], [8.202, 8.086, 4.862], [5.773, 3.62, 10.415], [6.272, 2.324, 7.948], [2.038, 7.147, 4.824], [3.223, 10.09, 10.162], [10.639, 2.749, 8.176], [6.023, 0.912, 10.407], [1.334, 2.742, 6.646], [10.669, 0.234, 9.177], [2.762, 9.463, 5.936], [5.578, 6.228, 0.911], [9.922, 4.675, 10.101], [1.447, 5.051, 8.477], [7.613, 5.947, 8.789], [6.788, 9.852, 3.404], [6.778, 2.512, 4.86], [8.207, 11.27, 0.58], [1.429, 7.547, 10.901], [5.77, 3.66, 1.837], [3.65, 3.483, 8.35], [3.557, 11.066, 1.418], [7.476, 5.727, 6.078], [9.307, 9.628, 7.194], [10.26, 7.484, 9.216], [4.335, 10.771, 4.096], [0.686, 5.078, 5.622]], "Ta": [[3.259, 2.214, 6.84], [3.393, 5.473, 8.418], [6.659, 9.11, 5.177], [4.989, 10.325, 2.394], [0.298, 4.243, 7.286], [9.939, 0.099, 10.887], [8.131, 5.963, 4.269], [6.838, 1.385, 6.385], [1.052, 6.16, 0.975]], "Ti": [[8.882, 2.49, 4.355], [7.763, 10.07, 8.009], [6.765, 5.305, 1.805], [2.593, 11.156, 4.786], [6.591, 6.494, 7.42], [1.824, 8.178, 6.575], [8.013, 0.166, 2.841], [6.754, 10.604, 10.697], [0.317, 6.655, 4.382], [5.076, 2.304, 9.483], [0.284, 8.524, 9.825]]}}, "structure_relaxed_by_dft": {"cubic_cell_side_angstrom": 11.381, "positions_angstrom": {"Bi": [[10.53, 9.909, 4.602], [9.481, 8.455, 1.7], [10.18, 3.268, 0.562], [3.939, 10.349, 8.167], [8.63, 3.644, 8.511], [10.357, 0.897, 7.197], [6.984, 2.407, 0.541], [8.853, 6.31, 10.695], [3.756, 4.131, 0.614], [2.447, 0.541, 11.084], [9.608, 7.384, 7.095]], "La": [[4.025, 6.744, 3.73], [4.01, 8.0, 0.05], [1.314, 3.343, 4.118], [4.725, 2.308, 3.719]], "O": [[3.792, 2.192, 10.967], [1.179, 4.498, 0.262], [11.103, 1.125, 0.491], [6.577, 10.742, 6.344], [8.609, 1.903, 2.436], [0.636, 5.603, 2.894], [9.927, 6.227, 4.922], [1.198, 8.865, 8.328], [10.015, 5.108, 7.499], [1.084, 10.583, 4.115], [10.869, 9.726, 11.135], [8.237, 6.72, 2.42], [6.046, 9.983, 9.1], [8.416, 10.229, 9.778], [9.524, 10.429, 2.756], [10.613, 2.342, 4.416], [5.291, 8.075, 5.166], [6.225, 5.774, 3.624], [5.775, 9.747, 0.56], [7.034, 8.368, 7.216], [8.692, 2.525, 6.321], [8.239, 0.577, 7.71], [4.251, 8.647, 2.379], [3.493, 3.639, 5.517], [2.414, 0.258, 6.755], [2.872, 6.906, 7.366], [3.862, 6.064, 9.972], [2.879, 6.441, 1.564], [5.113, 5.659, 7.419], [8.077, 4.518, 0.735], [8.964, 2.049, 10.631], [6.153, 0.697, 2.259], [2.983, 3.419, 2.482], [2.623, 1.489, 4.679], [4.916, 1.366, 6.067], [10.606, 6.708, 0.793], [0.006, 8.042, 5.98], [8.581, 4.291, 3.72], [3.86, 1.048, 8.564], [8.282, 0.529, 4.611], [10.935, 8.179, 3.277], [8.235, 8.14, 4.806], [5.881, 3.636, 10.336], [6.379, 2.378, 7.902], [1.999, 7.186, 4.787], [3.215, 10.093, 10.192], [10.624, 2.757, 8.233], [6.112, 0.945, 10.345], [1.283, 2.659, 6.73], [10.715, 0.234, 9.186], [2.894, 9.367, 5.958], [5.749, 6.457, 0.818], [9.929, 4.6, 10.176], [1.514, 4.972, 8.545], [7.658, 5.992, 8.825], [6.712, 9.906, 3.379], [6.781, 2.535, 4.779], [8.232, 11.204, 0.633], [1.479, 7.561, 11.009], [5.649, 3.823, 1.851], [3.75, 3.432, 8.233], [3.514, 11.307, 1.422], [7.521, 5.791, 6.085], [9.353, 9.65, 7.226], [10.354, 7.482, 9.321], [4.244, 10.931, 4.03], [0.691, 5.08, 5.686]], "Ta": [[3.224, 2.126, 6.708], [3.467, 5.393, 8.341], [6.706, 9.181, 5.16], [4.93, 10.432, 2.318], [0.321, 4.23, 7.353], [9.924, 0.065, 10.867], [8.142, 6.025, 4.26], [6.906, 1.413, 6.318], [1.056, 6.134, 1.019]], "Ti": [[8.864, 2.534, 4.321], [7.799, 10.128, 7.998], [6.729, 5.42, 1.79], [2.587, 11.015, 4.964], [6.652, 6.549, 7.448], [1.829, 8.13, 6.58], [8.005, 0.192, 2.783], [6.755, 10.661, 10.691], [0.276, 6.648, 4.395], [5.146, 2.341, 9.343], [0.352, 8.518, 9.884]]}}, "run_times": ["melt and quench on the learned potential PET-MAD-S 1.6 (with VASP's single points, to correct its pressure), 6 runs (96 to 102 atoms): 8,223 to 9,346 s each on 4 vCPUs (AMD EPYC).", "r²SCAN+rVV10 relaxation in VASP, 6 runs (96 to 102 atoms): 1,051 to 3,806 s each on 16 vCPUs (AMD EPYC, Intel Xeon).", "r²SCAN response to a field in VASP, 4 runs (96 to 102 atoms): 1,553 to 3,573 s each on 16 vCPUs (AMD EPYC).", "r²SCAN response to a field in VASP (again, by damped steps, as the Born charges had missed their sum rule), 4 runs (96 to 102 atoms): 1,753 to 4,316 s each on 16 vCPUs (AMD EPYC, Intel Xeon).", "r²SCAN+rVV10 force constants in VASP, 4 runs (96 to 102 atoms): 617 to 975 s each on 16 vCPUs (AMD EPYC, Intel Xeon).", "r²SCAN+rVV10 elastic constants in VASP, with no result: 993 s on 16 vCPUs (Intel Xeon).", "HSE06 levels in VASP, 4 runs (96 to 102 atoms): 440 to 512 s each on 16 vCPUs (AMD EPYC, Intel Xeon).", "r²SCAN optical spectrum in VASP, 4 runs (96 to 102 atoms): 808 to 1,096 s each on 16 vCPUs (AMD EPYC).", "r²SCAN+rVV10 elastic constants in VASP, 5 runs (96 to 102 atoms): 1,092 to 1,708 s each on 16 vCPUs (AMD EPYC, Intel Xeon)."]}